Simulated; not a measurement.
{"formula": "Fe2Ni6Rh", "space_group": "C2/m", "property": "magnetocrystalline anisotropy and orbital moments", "method": {"name": "r²SCAN with spin–orbit coupling, in the projected form, by second variation, summed by tetrahedra", "program": "dft", "known_error": "On 20 ferromagnetic metals in our tests, given their measured structures and orders, it had the measured easy direction for 16 and the anisotropy constant within a factor of two for 10, but another order can reverse its sign. r²SCAN has no unique form for spins that can tilt. On 60 random magnets with small cells, in the DFT code but with smearing, older PAW data and coarser k-meshes, the spin–orbit part in its multicollinear form, which we trust less, differed from the projected form's by a median of 21%, and had the other sign for 6. In the projected form, second variation came within 10% of self-consistent runs for 56 of the 58 of those that had both."}, "notes": ["The anisotropy field is 2K/M, the magnetic hardness is √(K/μ₀M²), and the bound on the energy product is for a coercivity as large as that field.", "The anisotropy is for 0 K, and includes the dipolar energy. We haven't tested the orbital moments against measurements.", "An element's sites are numbered as they come in the structure.", "The remaining notes are on the crystal's structure and ground state.", "r²SCAN puts the magnetic metals Cr, Fe and Co too low in energy beside many of their compounds, so one that has been made can seem unstable, most of all where that element is among its competing phases.", "r²SCAN can give a metal moments that are too large, or that the real one lacks, and can choose the wrong order."], "caution": "Some of these results are doubtful; see the notes after them.", "structure": {"cell": {"a": 8.013, "b": 3.548, "c": 7.552, "beta": 109.14}, "sites": [["Fe", "4i", 0.3276, 0, 0.7699], ["Ni", "4i", 0.0005, 0, 0.6616], ["Ni", "4i", 0.3344, 0, 0.1152], ["Ni", "4i", 0.3349, 0, 0.4475], ["Rh", "2a", 0, 0, 0]], "relaxed_in": "r²SCAN", "starting_structure": "a calculated one from the Alexandria database"}, "values": {"anisotropy_constant_MJ_per_m3": 0.22, "anisotropy_energy_meV_per_magnetic_atom": 0.018, "easy_axis": "[1 0 −0.31]", "hard_axis": "[0.53 0 1]", "direction_is_clear_of_the_k_point_error": true, "anisotropy_field_T": 0.43, "magnetic_hardness_parameter": 0.41, "bound_on_the_energy_product_kJ_per_m3": 298, "spin_magnetisation_T": 1.3, "orbital_moments_μB": {"spins along [1 0 −0.31]": {"Fe": 0.055, "Ni1": 0.053, "Ni2": 0.052, "Ni3": 0.048, "Rh": 0.052}, "spins along b": {"Fe": 0.058, "Ni1": 0.048, "Ni2": 0.045, "Ni3": 0.051, "Rh": 0.052}}}, "ground_state": {"method": "r²SCAN", "program": "dft", "energy_above_hull_meV_per_atom": 38, "magnetic_order": "ferromagnetic"}, "notes_on_the_results": {"notes": ["Spin–orbit coupling is added to the collinear state by second variation. In r²SCAN the spin moments within atomic spheres are Fe 3.14, Ni1 0.81, Ni2 0.84, Ni3 0.80, Rh 0.79 μB. The magnetic atoms are taken to be those of Fe, Ni1, Ni2 and Ni3.", "The easiest direction is [1 0 −0.31]. Spins along b cost 0.0177 meV per magnetic atom more, and along [0.53 0 1], the hardest, 0.0345. The barrier between the first two is K = 0.224 MJ/m³, to within about 0.035 from the k-points and how they are summed.", "In meV per magnetic atom, the energy along b less that along [1 0 −0.31] is made of +0.0163 from spin–orbit coupling in second variation with smearing, +0.0032 from removing the smearing and −0.0018 from the dipolar fields between the atoms (without a sample's shape). Half the change in each element's spin–orbit energy is Fe +0.0047, Ni −0.0341, Rh +0.0460. That splits what two elements cause together equally between them, and would add up to the first part if second order were exact.", "Orbital moments are means over a site's atoms, projected on orthogonalised (Löwdin) atomic orbitals, in second variation, and positive where parallel to the atom's spin.", "The elements' parts nearly cancel, so second variation may be far off a self-consistent result.", "The dipolar part is summed over the spin density of the run without spin–orbit coupling. It leaves out each atom's field on itself, taking an atom to be all the points that lie nearest to it. With touching spheres as the atoms, it would be −0.0019 meV per magnetic atom, in place of −0.0018.", "In its projected form, r²SCAN sees the spin density only along the direction that is being tested, so a tilt of the spins away from that direction has no exchange field.", "The finest k-mesh has 3,456 points. The directions' energies are summed on it by tetrahedra, which have no smearing but converge more slowly with the k-mesh. The density, the spin and orbital moments and the elements' shares have a Gaussian smearing of 0.1 eV. The PAW data and the cutoff, of 561 eV, are the defaults of the DFT code.", "The remaining notes are on the crystal's structure and ground state.", "The ground state leaves out spin–orbit coupling, which is strong on Rh, and can change or remove the moments, and with them the order and any gap."]}, "run_times": {"this_property": ["r²SCAN single point (9 atoms, 432 k-points, spin-polarised): 41 s on 8 vCPUs (Intel Xeon).", "NumPy and SciPy, dipolar sum over the spin density: 5 s on 8 vCPUs (Intel Xeon).", "r²SCAN single point with force-theorem magnetic anisotropy, continued from the converged state (9 atoms, 432 k-points, 3,456-point k-mesh for the non-self-consistent bands, spin-polarised): 9.1 min on 8 vCPUs (Intel Xeon).", "Together these used 79 vCPU-minutes."]}}